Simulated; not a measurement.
{"formula": "Sc4RuRh3", "space_group": "I4/mmm", "property": "relaxed structure and formation energy", "method": {"name": "r²SCAN", "program": "dft", "known_error": "On alloys and other crystals with few anions or none in our tests, it missed measured formation enthalpies by 0.05 eV per atom and volumes by 1.5% on average. Its competing phases and elements may have used any of our builds. Put on one zero, their energies agreed within 0.13 meV per atom in nine of ten, but about one magnetic run in fifty ended in another state."}, "notes": ["A learned potential took the relaxation's first steps, and DFT finished it. No distortion of lower symmetry was looked for, except any that an order of spins or orbitals brings, so the crystal may be unstable against one.", "The hull is built from a list of measured and predicted phases of these elements, in the same method. Most of those were relaxed by a learned potential and then loosely by DFT, which in a few left the potential's cell as it was.", "In our tests the cohesive energies of 22 transition metals missed by 0.4 eV per atom on average, and a compound carries its elements' errors in proportion.", "The states at the Fermi level are averaged over about 0.1 eV.", "A label such as Rh1 counts that element's sites, in the structure's order.", "The formation energy is relative to hcp Sc (ferromagnetic in r²SCAN, unlike the real metal; the moments lower that metal by about 40 meV per Sc atom), hcp Ru and fcc Rh."], "caution": "Some of these results are doubtful; see the notes after them.", "values": {"formation_energy_eV_per_atom": -0.98, "energy_above_hull_meV_per_atom": 0, "cohesive_energy_eV_per_atom": 5.82, "band_gap_eV": 0.0, "states_at_fermi_level_per_eV_per_atom": 0.3, "unenhanced_sommerfeld_coefficient_mJ_per_K2_per_mol_of_atoms": 0.7, "density_g_per_cm3": 7.45, "volume_Å3_per_atom": 16.44, "magnetic_order": "none", "dimensions_of_bonding": 3, "is_polar": false, "nearest_neighbours_Å": {"Sc–Rh": 2.76, "Sc–Ru": 2.76}, "neighbours": {"Sc": "2 Ru at 2.76 Å, 6 Rh (2 at 2.76 and 4 at 2.78 Å) and 6 Sc (1 at 3.17, 4 at 3.20 and 1 at 3.24 Å)", "Ru": "8 Sc at 2.76 Å and 6 Rh at 3.20 Å", "Rh1": "8 Sc at 2.76 Å, 2 Rh at 3.20 Å and 4 Ru at 3.20 Å", "Rh2": "8 Sc at 2.78 Å, 1 Ru at 3.20 Å and 5 Rh at 3.20 Å"}, "lowest_mixture_of_other_formulas": [{"formula": "Sc6RuRh5", "space_group": "Cmmm", "share_of_atoms": 0.5, "formation_energy_eV_per_atom": -1.016, "structure_is_from": "Alexandria"}, {"formula": "Sc3RuRh2", "space_group": "P-3m1", "share_of_atoms": 0.5, "formation_energy_eV_per_atom": -0.939, "structure_is_by_analogy": true}], "energy_above_that_mixture_meV_per_atom": -2}, "structure": {"cell": {"a": 4.531, "c": 12.81}, "sites": [["Sc", "8g", 0, 0.5, 0.1236], ["Ru", "2a", 0, 0, 0], ["Rh", "2b", 0, 0, 0.5], ["Rh", "4e", 0, 0, 0.25]], "relaxed_in": "r²SCAN", "before_relaxation": {"source": "a guess, made by putting other elements into another crystal's structure, and relaxing or resizing it with learned potentials", "space_group": "I4/mmm", "cell": {"a": 4.527, "c": 12.805}, "sites": [["Sc", "8g", 0, 0.5, 0.1234], ["Ru", "2a", 0, 0, 0], ["Rh", "2b", 0, 0, 0.5], ["Rh", "4e", 0, 0, 0.2496]]}}, "notes_on_the_results": {"notes": ["Learned potentials relaxed some other structures of this formula and put them higher, and DFT didn't calculate them, so one may still be lower. The nearest is in space group Pmmm, and is estimated to lie about 5 meV per atom higher.", "The relaxed crystal is itself among the listed phases, one built by analogy with a form of Sc₄RuIr₃.", "No lower state came from starting with parallel spins."]}, "run_times": {"relaxation_and_ground_state": ["The learned potential PET-MAD, first guess at the structure, which DFT may not use (8 atoms): 9 s on 4 vCPUs (AMD EPYC).", "r²SCAN single point, 5 runs (8 atoms): from 6 s (243 k-points, light settings) to 17 s (800 k-points) on 4 vCPUs (AMD EPYC), summing to 53 s.", "r²SCAN relaxation (8 atoms, 256 k-points, 4 steps): 11 s on 4 vCPUs (AMD EPYC).", "r²SCAN single point with band energies (8 atoms, 400 k-points, bands at 153 k-points): 20 s on 4 vCPUs (AMD EPYC).", "Together these used 6.2 vCPU-minutes."]}}